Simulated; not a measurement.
{"property": "capture of carriers at a defect's level", "host": "β-Si₃N₄", "formula": "Si3N4", "space_group": "P6_3/m", "defect": "a vacancy of Si", "symbol": "v_Si", "level": "(0/-1)", "series": ["Capture at the levels of v_Si in β-Si₃N₄", "Capture at the (0/-1) level of v_Si in β-Si₃N₄, alone and with a neighbouring defect", "Capture at the (0/-1) level of defects on a site of Si in β-Si₃N₄", "Capture at the (0/-1) level of a vacancy on a cation's site, in several hosts"], "method": "Every value is calculated by DFT, and not measured, in our plane-wave PAW DFT code. Each is under its method's name: the screened hybrid HSE06; DD-r²SCAN, which is r²SCAN with a share of 1/ε∞ = 0.248 of unscreened exact exchange; the middle-range hybrid HISS; or plain r²SCAN, whose gap is too narrow. The cell has 168 sites, on r²SCAN's lattice, with one mean-value k-point and smooth cutoffs centred on 480 eV (HSE06 and HISS) and 510 eV (DD-r²SCAN and r²SCAN). Each charge's start came from a search of many sites, shapes and spins in r²SCAN and HSE06, on an earlier build. HSE06 relaxed those starts. To find two states that a downhill path joins, one charge's structure is then given the other charge and relaxed. Each method relaxed both states at those spins, and followed each along the line through the minima, with closed shells kept unpolarised. Lower electronic states were searched for at both minima's structures, and not at the other points. The points take a looser SCF tolerance than the default, which moved a test's energy by under 0.2 meV. Where the carrier leaves its orbital on the defect, the difference of the two curves is extended as a straight line. Levels have Kumagai and Oba's correction (Phys. Rev. B 89, 195205), and count from that method's own band edges. The ions beyond the cell are added, as a second vibration that a point charge displaces, to the relaxation energies, Huang–Rhys factors, light, barriers and cross-sections. Cross-sections follow Alkauskas, Yan and Van de Walle (Phys. Rev. B 90, 075202), on each method's anharmonic curves. All take HSE06's electron–phonon coupling with the bands within 26 meV of the edge, uncorrected for the cell's charge, and a point charge's Sommerfeld factor at HSE06's harmonic mean mass. That analysis is by our own code. There is no spin–orbit coupling, dispersion term, vibrational entropy or narrowing of the gap by vibrations.", "lab_check": {"result": "This kind missed most of the marks that were set before it was compared with measurements. Only its levels passed. The figures are HSE06's, mostly for Si, Ge and GaN, and no gate oxide or silicon nitride was checked.", "levels": "Passed in HSE06 and DD-r²SCAN, and missed in the other two. 55 of 57 were found, and missed by 0.13 eV on average (10% of the gap), and by up to 0.67. DD-r²SCAN's missed by 0.13, HISS's by 0.18 and r²SCAN's by 0.28. Differences within a host missed by 0.14 eV, which is 90% of their mean size, though those over 0.2 eV had the right sign in 93% of pairs. The only three in oxides (Ga₂O₃ and ZnO) were all about 0.4 eV too shallow (34 to 71% of their depth). HSE06's gaps of GaN and AlN are 8% too narrow, and the other hybrids' 5 to 16% too wide. Oxides' gaps may be further off.", "relaxation_energies": "Missed. 20 were too large by 0.17 eV on average (53% of the measured mean), as an offset and not a factor, and the other hybrids' were larger still. In GaN about 0.07 eV of that comes from how the measured ones are defined. Changes within a host were good to 28%, and those over 0.1 eV had the right sign in 96% of pairs. Ten phonon energies were 37% too low, largely as they leave out the ions beyond the cell.", "light": "Missed. All 16 energies were too low, by 0.45 eV on average (17%; DD-r²SCAN's missed by 12% and HISS's by 11%) and by up to 1.3 in ZnO, though changes over 0.2 eV within a host all had the right sign. Ten widths in GaN were within 11% on average, but their order was unreliable.", "cross_sections": "Missed badly. 30 of 44 got a value. The 16 that release under three times their relaxation energy were off by a median factor of 10, and by up to 10⁵. The other 14 were off by a median factor of about 6,000, and by up to 10¹⁰ or more, nearly all too low, as were all 7 at attractive centres.", "barriers": "Missed. The cross-sections' own had a value for only 11, which missed by 0.02 eV on average, or as much as their size. Of the 16 classical barriers on the curves, 8 were under 0.1 eV, and the rest were 0.12 to 2.3 eV. So a high barrier or a small cross-section here doesn't show that the real capture is slow."}, "known_error": "A random sample, of 69 levels of 25 defects, was repeated in HSE06 in a cell about twice as large, at one k-point. In gaps over 2 eV the levels moved by 0.3% of the gap on average, the relaxation energies by 1.5% of their mean and the barriers by 5% of theirs. In narrower gaps those were 1.3%, 7% and 27%, the last mostly in a few cases. Cross-sections typically moved under twofold, but at worst by over 10⁵ (in Ge). By the later, fuller set of those repeats, about one in nine distances between the minima, and one in seven Huang–Rhys factors, moved by 10% or more. Searching 26 crossings in all coordinates changed their barriers by about 20% of their mean, and lowered 5 by over 0.1 eV. In a small cell, VASP's HSE06 repeated 172 sums of the two relaxation energies to 0.3% of their mean in the wider gaps, and to 0.5% in the narrower. In one more it ended in another electronic state, and was 55% higher. A barrier that rests on an extended curve is rough. Searching 61 defects again, with three times the random moves, found a lower state at 7 of their 183 stable charges (4%).", "definitions": "Q is the mass-weighted distance along the straight line from the higher charge's minimum (x = 0) to the lower's (x = 1). A charge's relaxation energy is its energy at the other's structure above its own minimum. Its phonon energy is from the cell's curvature along Q about that minimum, and its Huang–Rhys factor counts the phonons in its relaxation. A barrier on the curves is the least classical energy at which the two states meet, with the carrier at its band's edge. Tunnelling or a crossing off the line can make a real activation energy far lower, and a repulsive centre's field adds to it. Marcus's is (released − λ)²/4λ, for the mean relaxation energy λ, where the two are within twofold. A capture is inverted if it releases more than the final charge's relaxation energy. Light's energies are vertical ones, between the level and that band's edge. They're given where they lie in the gap and both charges keep the carrier on the defect, and don't show that it glows. A width is at half height, for a Gaussian. It takes one vibration along the line for all those in the cell, and so is narrower than they would give wherever soft and stiff ones both take part. A cross-section is for direct capture by many phonons alone, into one final structure, and is the coefficient over √(3kT/m), with the density-of-states mass. It leaves out capture through excited or hydrogen-like states, other vibrations, Auger capture and light, so a real one can be far larger. The carrier is taken to be in its band, though many oxides trap holes by themselves. A host's atom between the sites, with an empty site beside it, has sometimes just swung aside by about 1 Å, with its bonds whole. A small v is a vacancy.", "notes_with_values_in_HSE06_unless_they_name_another_method": ["Some of these results are doubtful; see the notes after them."], "band_gap_eV": {"HSE06": 5.77, "DD-r²SCAN": 6.95, "HISS": 6.62, "r²SCAN": 4.99}, "level_above_valence_band_eV": {"HSE06": 1.21, "DD-r²SCAN": 1.83, "HISS": 1.75, "r²SCAN": 0.64}, "distance_between_the_minima_u½Å": {"HSE06": 1.01, "DD-r²SCAN": 1.0, "HISS": 1.0, "r²SCAN": 0.94}, "longest_move_of_an_atom_Å": {"HSE06": 0.1, "DD-r²SCAN": 0.1, "HISS": 0.1, "r²SCAN": 0.09}, "part_of_each_relaxation_energy_from_ions_beyond_the_cell_eV": 0.21, "states": [{"charge": 0, "net_spin_μB": 2, "structure_in_HSE06": "One N lies between the sites, with 1 N at 1.50 Å and 2 Si at 1.73 to 1.77 Å. A 4-fold site of Si is empty, 2.75 Å from the N. A 3-fold site of N is empty, 1.05 Å from the N. The two empty sites are 1.73 Å apart. Of the host's other atoms, these have drawn together: Si–N from 3.11 to 1.79 Å. Of the host's other atoms, these have drawn apart: Si–N from 1.73 to 2.59 Å.", "relaxation_is_a_rough_one_from_an_extended_curve_in": "r²SCAN", "relaxation_energy_eV": {"HSE06": 0.79, "DD-r²SCAN": 0.9, "HISS": 0.96, "r²SCAN": 0.55}, "phonon_energy_meV": {"HSE06": 70, "DD-r²SCAN": 75, "HISS": 77, "r²SCAN": 60}, "Huang_Rhys_factor": {"HSE06": 9.9, "DD-r²SCAN": 11.0, "HISS": 11.0, "r²SCAN": 7.3}}, {"charge": -1, "net_spin_μB": 1, "structure_in_HSE06": "One N lies between the sites, with 1 N at 1.50 Å and 2 Si at 1.73 to 1.77 Å. A 4-fold site of Si is empty, 2.75 Å from the N. A 3-fold site of N is empty, 1.05 Å from the N. The two empty sites are 1.73 Å apart. Of the host's other atoms, these have drawn together: Si–N from 3.11 to 1.78 Å. Of the host's other atoms, these have drawn apart: Si–N from 1.73 to 2.59 Å.", "relaxation_energy_eV": {"HSE06": 0.83, "DD-r²SCAN": 0.93, "HISS": 0.99, "r²SCAN": 0.6}, "phonon_energy_meV": {"HSE06": 76, "DD-r²SCAN": 82, "HISS": 84, "r²SCAN": 68}, "Huang_Rhys_factor": {"HSE06": 9.7, "DD-r²SCAN": 10.0, "HISS": 11.0, "r²SCAN": 7.4}}], "electron_capture": {"reaction": "v_Si(0) + e⁻ → v_Si(-1)", "centre": "neutral", "energy_released_eV": {"HSE06": 4.56, "DD-r²SCAN": 5.12, "HISS": 4.87, "r²SCAN": 4.35}, "barrier_rests_on_an_extended_curve_in": "HSE06, DD-r²SCAN, HISS and r²SCAN", "barrier_on_the_curves_eV": {"HSE06": "over 2.5", "DD-r²SCAN": "over 2.5", "HISS": "over 2.5", "r²SCAN": "over 2.5"}, "Marcus's_barrier_eV": {"HSE06": "over 2.5", "DD-r²SCAN": "over 2.5", "HISS": "over 2.5", "r²SCAN": "over 2.5"}, "emitted_light_eV": {"HSE06": 3.73, "DD-r²SCAN": 4.19, "HISS": 3.89, "r²SCAN": 3.75}, "its_width_at_0_K_eV": {"HSE06": 0.57, "DD-r²SCAN": 0.66, "HISS": 0.69, "r²SCAN": 0.49}, "absorbed_light_that_frees_the_carrier_eV": {"HSE06": 5.35, "DD-r²SCAN": 6.02, "HISS": 5.83}, "doubts_on_the_cross_section": "In HSE06 the capture releases over three times its relaxation energy, where one vibration gives far too little, and other routes usually take over.", "direct_multiphonon_cross_section_at_300_K_cm²": {"HSE06": "under 1e-24", "DD-r²SCAN": "under 1e-24", "HISS": "under 1e-24", "r²SCAN": "under 1e-24"}, "in_HSE06": {"coupling_eV_per_u½Å": 0.013, "coupling_taken_at": "v_Si(-1)", "Sommerfeld_factor_at_300_K": 1.0}}, "hole_capture": {"reaction": "v_Si(-1) + h⁺ → v_Si(0)", "centre": "attractive", "energy_released_eV": {"HSE06": 1.21, "DD-r²SCAN": 1.83, "HISS": 1.75, "r²SCAN": 0.64}, "barrier_rests_on_an_extended_curve_in": "HSE06, DD-r²SCAN and r²SCAN", "barrier_on_the_curves_eV": {"HSE06": 0.07, "r²SCAN": 0.0}, "Marcus's_barrier_eV": {"HSE06": 0.05, "DD-r²SCAN": 0.23, "HISS": 0.16, "r²SCAN": 0.0}, "emitted_light_eV": {"HSE06": 0.42, "DD-r²SCAN": 0.93, "HISS": 0.8}, "its_width_at_0_K_eV": {"DD-r²SCAN": 0.65}, "absorbed_light_that_frees_the_carrier_eV": {"HSE06": 2.04, "DD-r²SCAN": 2.76, "HISS": 2.74, "r²SCAN": 1.24}, "doubts_on_the_cross_section": "A value over 4.2e-14 cm² passes what s-wave scattering allows at 300 K, so it only shows that the capture is very fast.", "direct_multiphonon_cross_section_at_300_K_cm²": {"HSE06": 1.6e-13, "DD-r²SCAN": 9.2e-15, "HISS": 2.7e-14, "r²SCAN": 4.2e-13}, "its_range_among_the_hybrids_in_decades": 1.2, "in_HSE06": {"coupling_eV_per_u½Å": 0.097, "coupling_taken_at": "v_Si(0)", "Sommerfeld_factor_at_300_K": 21.0, "coefficient_at_300_K_cm³_per_s": 1.8e-06, "cross_section_cm²": {"150 K": 3e-13, "450 K": 1.2e-13}, "its_activation_energy_near_300_K_eV": -0.02}}, "agreement_between_methods": {"the_level_lies": {"in the gap's lower half": "HSE06, DD-r²SCAN, HISS and r²SCAN"}, "the_lower_barrier_on_the_curves_is": {"the hole's": "HSE06, DD-r²SCAN, HISS and r²SCAN"}, "the_electron's_capture_is": {"inverted": "HSE06, DD-r²SCAN, HISS and r²SCAN"}, "the_hole's_capture_is": {"inverted": "HSE06, DD-r²SCAN, HISS and r²SCAN"}, "range_of_λ_among_the_hybrids_as_percent_of_its_mean": 18}, "atoms_in_HSE06": {"orbital_that_takes_the_carrier": "By Löwdin's projections at x = 0.5 and one k-point, which can make like atoms differ, it has 70% on N4 (mostly p), and 3% on the half of the atoms that is furthest from the defect.", "bonds_and_near_distances_that_change_most_Å_from_0_to_-1": ["N4–Si4 1.723 → 1.631", "Si3–N4 1.710 → 1.627", "N1–N5 3.964 → 4.012", "Si3–N9 1.740 → 1.775", "Si3–N7 1.735 → 1.769", "Si4–N8 1.723 → 1.756", "Si3–N6 1.727 → 1.759", "N1–N4 3.838 → 3.816", "N4–N3 3.076 → 3.098"], "columns": "atom | place at x = 0, in Å from the defect's middle | move to x = 1, in Å | moments at x = 0 and 1, in μB | Bader charges likewise", "nearest_atoms": ["N1 | 0.88 -0.91 0.00 | 0.00 0.00 0.01 | 0.00 0.00 | -1.55 -1.55", "N2 | 1.67 -2.17 0.00 | 0.00 0.00 0.00 | 0.00 0.00 | -1.60 -1.61", "Si1 | -0.79 -1.35 0.00 | 0.00 0.00 -0.01 | 0.00 0.00 | 3.17 3.16", "Si2 | 1.96 0.49 0.00 | -0.01 0.01 0.00 | 0.00 0.00 | 3.17 3.17", "N3 | -2.30 -0.40 0.01 | 0.00 -0.01 0.01 | 0.01 0.00 | -2.35 -2.35", "N4 | -1.12 1.99 -1.54 | 0.04 0.00 0.02 | 0.71 0.02 | -1.67 -2.30", "N5 | -1.26 2.01 1.62 | -0.05 0.02 0.02 | 0.70 0.69 | -1.69 -1.70", "N6 | 0.27 -0.05 -2.84 | 0.00 -0.01 -0.02 | 0.02 0.00 | -2.38 -2.39", "Si3 | -1.11 0.98 -2.93 | -0.01 0.05 0.09 | 0.05 0.00 | 3.19 3.18", "Si4 | -1.33 3.69 -1.47 | 0.00 -0.10 0.00 | 0.05 0.00 | 3.19 3.18", "N7 | -2.52 -0.04 -2.90 | 0.01 -0.03 -0.01 | 0.03 0.00 | -2.38 -2.39", "N8 | 0.27 4.33 -1.44 | -0.01 0.02 0.00 | 0.01 0.00 | -2.38 -2.39", "N9 | -1.16 1.92 -4.39 | -0.01 0.00 0.01 | 0.00 0.00 | -2.40 -2.40"]}, "curves_in_HSE06": {"columns": "x | Q in u½Å | the cell's energy in eV above its own minimum, of v_Si(0) | of v_Si(-1). Brackets mark a point that the curve leaves out, as one charge's electrons are changing their state there or before it, and a dash one that wasn't obtained.", "points": ["-2.19 | -2.22 | 2.562 | –", "-1.58 | -1.60 | 1.386 | –", "-1.01 | -1.03 | 0.591 | –", "-0.48 | -0.49 | 0.137 | (1.001)", "0.00 | 0.00 | 0.000 | 0.621", "0.25 | 0.25 | 0.037 | 0.370", "0.50 | 0.51 | 0.150 | 0.170", "0.75 | 0.76 | 0.334 | 0.044", "1.00 | 1.01 | 0.579 | 0.000", "1.45 | 1.47 | (1.072) | 0.151", "1.89 | 1.92 | (1.591) | 0.612", "2.33 | 2.36 | – | 1.412", "2.78 | 2.82 | – | 2.613"]}, "host_crystal": {"primitive_cell_Å": ["0.0000 0.0000 -2.9061", "3.8027 -6.5865 0.0000", "-7.6055 0.0000 0.0000"], "supercell_matrix": [[0, 2, 1], [0, 1, -1], [-4, -1, 0]], "nearest_image_Å": 13.2, "means_over_directions_in_r²SCAN": {"optical_permittivity": 4.02, "static_permittivity": 7.75, "mean_longitudinal_optical_phonon_meV": 130}, "masses_of_one_band_and_valley_in_HSE06": {"electron": {"density_of_states": 0.71, "harmonic_mean": 0.47}, "hole": {"density_of_states": 1.0, "harmonic_mean": 0.96}}}, "notes_on_the_results": {"notes_with_values_in_HSE06_unless_they_name_another_method": ["In HSE06 a second electron changes its orbital between the two states, so a real capture probably passes through an excited state.", "In r²SCAN the carrier moves to other atoms on the way to the conduction band, and the curves follow it. Its first orbital might give a lower barrier."]}, "run_times": ["HSE06 relaxation and search for lower electronic states in our DFT code, 3 runs (167 atoms): 21 to 37 s each on one H100.", "HSE06 in our DFT code: both charges' relaxations, the points of both curves, and the searches for lower electronic states (167 atoms): 166 s on one H100.", "HSE06 relaxation of the perfect supercell, and band edges in the primitive cell, in our DFT code (168 atoms): 27 s on one H200.", "HSE06 electron–phonon couplings with the band edges in our DFT code (167 atoms): 134 s on one H100.", "DD-r²SCAN in our DFT code: both charges' relaxations, the points of both curves, and the searches for lower electronic states (167 atoms): 228 s on one H100.", "DD-r²SCAN relaxation of the perfect supercell, and band edges in the primitive cell, in our DFT code (168 atoms): 17 s on one H200.", "HISS in our DFT code: both charges' relaxations, the points of both curves, and the searches for lower electronic states (167 atoms): 285 s on one H100.", "HISS relaxation of the perfect supercell, and band edges in the primitive cell, in our DFT code (168 atoms): 37 s on one H200.", "r²SCAN in our DFT code: both charges' relaxations, the points of both curves, and the searches for lower electronic states (167 atoms): 640 s on 32 vCPUs (AMD EPYC 9755).", "r²SCAN relaxation of the perfect supercell, and band edges in the primitive cell, in our DFT code (168 atoms): 12 s on 32 vCPUs (AMD EPYC)."]}